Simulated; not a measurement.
{"formula": "AuAs3Te4", "space_group": "I4/mmm", "property": "Bader charges", "method": {"name": "r²SCAN+rVV10, with Bader's analysis of the density", "program": "our DFT code", "known_error": "In our tests on over 100 crystals, our DFT code's and VASP's mean charges of an element differed by 0.01 e in the median, and by about 0.3 e at most, in perchlorates, where our DFT code's match a calculation with all the electrons."}, "notes": ["A Bader charge is not an oxidation state: in a salt it's usually smaller, and in an alloy it also counts how the atoms share the space.", "Our own script averages the atoms' charges, and gives any maximum of the density on a bond between two like atoms of a non-metal or metalloid to those atoms.", "Electrons between the atoms, as in an electride, count as an atom's unless the density has a maximum there.", "The values leave out spin–orbit coupling."], "values": {"mean_charges_e": {"Au": -0.26, "As": -0.06, "Te": 0.11}, "mean_basin_volumes_Å3": {"Au": 23.3, "As": 21.9, "Te": 27.2}}, "structure": {"cell": {"a": 5.827, "c": 11.642}, "sites": [["Au", "2a", 0, 0, 0], ["As", "2b", 0, 0, 0.5], ["As", "4d", 0, 0.5, 0.25], ["Te", "4c", 0, 0.5, 0], ["Te", "4e", 0, 0, 0.2479]], "relaxed_in": "r²SCAN+rVV10", "starting_structure": "a calculated one from the Alexandria database"}, "ground_state": {"method": "r²SCAN+rVV10", "program": "our DFT code", "energy_above_hull_meV_per_atom": 99, "magnetic_order": "none"}, "run_times": {"this_property": ["Our DFT code, r²SCAN+rVV10 single point with Bader charges (8 atoms, 432 k-points): 38 s on 4 vCPUs (Intel Xeon)."]}}